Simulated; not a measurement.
{"formula": "MgGa2Se4", "space_group": "I-4", "property": "refractive index and optical absorption", "method": {"name": "r²SCAN+rVV10 by independent particles, moved to HSE06's gap, without excitons, local fields, phonons or spin–orbit coupling", "program": "dft", "known_error": "In our tests on 54 crystals with direct gaps over 1.2 eV, it missed the refractive index measured below the gap by 3% on average, while Abbe numbers were about a quarter too high, and absorption near the edge was often only half the measured."}, "notes": ["The onsets share the error of HSE06's gap. In our tests on 150 semiconductors to which it gave 1 to 4 eV, HSE06 missed the measured gap by 0.3 eV on average, and was up to about 1 eV too narrow in ionic ones.", "The remaining notes are on the crystal's structure and ground state.", "The gap in r²SCAN+rVV10 is typically 20 to 30% too narrow, by our tests."], "caution": "Some of these results are doubtful; see the notes after them.", "structure": {"cell": {"a": 5.719, "c": 10.741}, "sites": [["Mg", "2a", 0, 0, 0], ["Ga", "2b", 0, 0, 0.5], ["Ga", "2c", 0, 0.5, 0.25], ["Se", "8g", 0.2308, 0.2445, 0.6357]], "relaxed_in": "r²SCAN+rVV10", "starting_structure": "a calculated one, made by putting other elements into a structure from the Materials Project or the Crystallography Open Database and relaxing it with the learned potential PET-OMat"}, "values": {"refractive_index_at_long_wavelengths": 2.45, "electronic_permittivity": 5.99, "refractive_index_at_589_nm": 2.61, "refractive_index_at_589_nm_by_polarisation": {"across c": 2.6, "along c": 2.62}, "birefringence_at_long_wavelengths": 0.011, "birefringence_at_589_nm": 0.022, "abbe_number": 11, "onset_of_direct_absorption_at_1_per_μm_eV": 3.0, "onset_above_band_gap_eV": 0.03, "onset_of_direct_absorption_at_10_per_μm_eV": 3.73, "direct_absorption_at_589_nm_per_μm": 0, "efficiency_of_an_ideal_solar_cell_0.5_μm_thick_by_direct_absorption_percent": 4.5}, "measured": ["Measured: size of the birefringence 0.048 (at 546 nm, polarizing microscope with Berek compensator)."], "ground_state": {"method": "r²SCAN+rVV10", "program": "dft", "energy_above_hull_meV_per_atom": 0, "magnetic_order": "none"}, "notes_on_the_results": {"notes": ["Every transition is moved up by 0.47 eV, which makes the least direct gap 2.97 eV, as in HSE06. That is also its band gap.", "The transition across r²SCAN+rVV10's least direct gap, at Γ, is allowed: its Kane energy 2|p|²/m is 11.46 eV, as a mean over polarisations. That is summed over the 3 transitions within about 0.03 eV of the lowest.", "The polarisations' onsets lie close together: their spread, from where one reaches 1 per μm to where all do, is 0.02 eV.", "Up to 10 eV, the mean ε₂, smoothed, has peaks of 7.3 at 4.1 eV and 11 at 6.2 eV.", "Sunlight (AM1.5G) offers 2.0 mA/cm² above the band gap of 2.97 eV, of which a film 500 nm thick on a mirror, with no reflection at its front, absorbs 1.8. With only the radiative loss of a perfect absorber with that gap, a film's efficiency would be 4.5%.", "Spin–orbit coupling, which is left out, narrows the least direct gap by 0.14 eV, and may move the onsets by as much.", "The remaining notes are on the crystal's structure and ground state.", "Learned potentials relaxed some other structures of this formula and put them higher, and DFT didn't calculate them, so one may still be lower."]}, "run_times": {"this_property": ["HSE06 single point with band energies (7 atoms, 4×4×4 k-mesh, bands at 2 k-points): 25 s on 16 vCPUs (AMD EPYC).", "r²SCAN+rVV10 single point with independent-particle optics, 2 runs (7 atoms, 5×5×5 k-mesh): 28 s (1 k-point for the optics, 15 empty bands) and 2.5 min (33 empty bands) on 4 vCPUs (AMD EPYC).", "Together these used 18 vCPU-minutes."]}}